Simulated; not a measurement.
{"formula": "Ac2CuP2O", "space_group": "C2/m", "property": "refractive index and optical absorption", "method": {"name": "r²SCAN by independent particles, moved to HSE06's gap, without excitons, local fields, phonons or spin–orbit coupling", "program": "dft", "known_error": "In our tests on 54 crystals with direct gaps over 1.2 eV, it missed the refractive index measured below the gap by 3% on average, while Abbe numbers were about a quarter too high, and absorption near the edge was often only half the measured."}, "notes": ["The onsets share the error of HSE06's gap. In our tests on 80 compounds of Cu or Ag, HSE06 missed the measured gap by 0.35 eV on average, and was usually too narrow.", "Coordinates of k are in the reciprocal axes of the conventional cell.", "The remaining notes are on the crystal's structure and ground state.", "r²SCAN puts Cu's and Ag's filled d levels too high, so such a compound's gap is typically 0.6 to 1.1 eV too narrow, and can close."], "caution": "Some of these results are doubtful; see the notes after them.", "values": {"refractive_index_at_long_wavelengths": 3.27, "electronic_permittivity": 10.7, "refractive_index_at_589_nm": 3.14, "refractive_index_at_589_nm_by_polarisation": {"along b": 3.21, "nearly perpendicular to the bc plane": 2.97, "at 3° from c": 3.37}, "birefringence_at_long_wavelengths": 0.54, "birefringence_at_589_nm": 0.405, "abbe_number": null, "onset_of_direct_absorption_at_1_per_μm_eV": 0.68, "onset_above_band_gap_eV": 0.21, "onset_of_direct_absorption_at_10_per_μm_eV": 1.81, "direct_absorption_at_589_nm_per_μm": 20, "efficiency_of_an_ideal_solar_cell_0.5_μm_thick_by_direct_absorption_percent": 11.4}, "structure": {"cell": {"a": 15.613, "b": 4.236, "c": 10.321, "beta": 128.99}, "sites": [["Ac", "4i", 0.1265, 0, 0.4496], ["Ac", "4i", 0.1733, 0, 0.1118], ["Cu", "4i", 0.4073, 0, 0.1937], ["P", "4i", 0.1414, 0, 0.7727], ["P", "4i", 0.4686, 0, 0.8671], ["O", "4i", 0.2754, 0, 0.4212]], "relaxed_in": "r²SCAN", "starting_structure": "a guess, made by putting other elements into another crystal's structure, and relaxing or resizing it with learned potentials"}, "ground_state": {"method": "r²SCAN", "program": "dft", "energy_above_hull_meV_per_atom": 0, "magnetic_order": "none"}, "notes_on_the_results": {"notes": ["Every transition is moved up by 0.34 eV, which makes the least direct gap 0.61 eV, as in HSE06. The band gap in HSE06 is 0.47 eV, and without phonons nothing is absorbed between the two.", "The transition across r²SCAN's least direct gap, at a point near k = (0.32, 0, −0.43), is weak: its Kane energy 2|p|²/m is 0.06 eV, as a mean over polarisations. The first transition at that point whose mean Kane energy is 1 eV or more lies 0.44 eV higher.", "Some polarisation reaches 1 per μm at 0.62 eV, and at 1.68 eV all of them do, a spread of 1.06 eV. The first polarisation lies along b and the last perpendicular to the ab plane, 90° apart. In between, the strongest absorption falls back to 1.5 per μm, at 1.03 eV.", "Up to 8 eV, the mean ε₂, smoothed by 0.1 eV, has peaks of 3.8 at 1.3 eV, 5.6 at 2.1 eV and 11 at 4.1 eV.", "Light of 589 nm lies above the direct gap, so the index there is the real part of a complex one, which we haven't tested and which can change fast with the wavelength. The mean index doesn't rise from 656 nm to 486, where it is 3.51 and 3.29, so it has no Abbe number.", "Sunlight (AM1.5G) offers 66.8 mA/cm² above the band gap of 0.47 eV, of which a film 500 nm thick on a mirror, with no reflection at its front, absorbs 57.5 by direct transitions. With only the radiative loss of a perfect absorber with that gap, a film's efficiency would be 11.4%. That is as uncertain as the absorption near the edge.", "The shift exceeds the gap that it corrects, so the strength of the absorption near the edge is uncertain. Local fields, which are strong in a molecule or a molecular ion, would lower the index most along its bonds, and can halve the birefringence."]}, "run_times": {"this_property": ["HSE06 single point with band energies, 2 runs (12 atoms, 81 k-points): 32 s (bands at 9 k-points) and 34 s (bands at 11 k-points) on 32 vCPUs.", "HSE06 single point (12 atoms, 81 k-points): 28 s on 16 vCPUs (AMD EPYC).", "r²SCAN single point with independent-particle optics, 2 runs (12 atoms, 135 k-points): 48 s (1 k-point for the optics, 64 empty bands) and 21 min (99 empty bands, k·p interpolation between the k-points) on 4 vCPUs (AMD EPYC).", "Together these used 2.2 vCPU-hours."]}}